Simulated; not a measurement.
{"formula": "Ca2ZnO3", "space_group": "Cmc2_1", "property": "point defect", "of": {"defect": "Li on Zn's site"}, "method": {"name": "DD-RSH-CAM supercell at one k-point, with the atoms held where r²SCAN left them after a search in PBEsol, and corrected for its size", "program": "VASP 6.6.1, with our DFT code for the band gap and the permittivities, and pydefect 0.10.1 for the correction", "known_error": "Four deep acceptors' levels were 0.4 to 1.2 eV deeper than measured."}, "notes": ["Charges from +1 to −1 were calculated, in a supercell of 72 atoms whose images lie 9.7 Å apart. There, at one mean-value k-point, away from Γ, VASP relaxed nine defect structures with PBEsol, and then, with r²SCAN, the best at each charge that the defect held. A relaxation stops, often at its first step in the second functional, once it is predicted to gain under 4 meV more in the first or 8 meV in the second, and that gain is counted. One that runs out of steps may have up to 50 meV left. The size correction (after Kumagai and Oba) uses a static permittivity of 7.1 to 13.7 by axis.", "VASP then ran DD-RSH-CAM on four of the defect's structures and on the perfect cell, with the atoms held. Those are the states that were stable in r²SCAN or might become so, and the hybrid hasn't tested any other charge. The valence-band top is the perfect cell's highest level, moved by r²SCAN's step from its k-point to the true top, and the gap of 5.8 eV is DD-RSH-CAM's by our DFT code. DD-RSH-CAM's share of exact exchange falls from 100% at short range to 29% at long range, which is the inverse of the crystal's electronic permittivity, and is half way between at 0.4 Å.", "This Li has no valence electron left to give once the defect's charge is −1, so at +1 the further holes are on the host's atoms. Only the nearest neighbours are listed, so longer bonds may be left out.", "In our tests on nine oxides of Zn, Cd or main-group metals, DD-RSH-CAM's gap was always wider than the measured one, by 0.7 eV on average. So this gap may be too wide, and levels may lie nearer one edge or both than is given.", "The remaining notes are on the crystal's structure and ground state.", "The gap in r²SCAN is typically 20 to 30% too narrow, by our tests."], "caution": "Some of these results are doubtful; see the notes after them.", "structure": {"cell": {"a": 11.246, "b": 6.483, "c": 4.83}, "sites": [["Ca", "8b", 0.1601, 0.1772, 0], ["Zn", "4a", 0, 0.3382, 0.4701], ["O", "4a", 0, 0.3683, 0.051], ["O", "8b", 0.1536, 0.1766, 0.5095]], "relaxed_in": "r²SCAN", "starting_structure": "a calculated one from the Alexandria database"}, "values": {"host_band_gap_eV": 5.8, "stable_charges": [1, -1], "further_charges_may_be_stable": true, "transition_levels": [{"charges": "+1/-1", "above_valence_band_eV": 2.3, "below_conduction_band_eV": 3.5}]}, "ground_state": {"method": "r²SCAN", "program": "our DFT code", "energy_above_hull_meV_per_atom": 100, "magnetic_order": "none"}, "notes_on_the_results": {"notes": ["As the Fermi level rises through the gap, the defect's charge goes from +1 to −1. (+1/−1) lies 2.30 eV above the valence-band top and 3.50 eV below the conduction-band bottom. It takes more than one electron at once, but there the charge 0 lies 0.08 eV higher, so near that a negative U isn't shown.", "Counting from the valence-band top, the study from r²SCAN's energies, in HSE06's gap of 4.1 eV, has (+1/0) unsettled at 0.71 eV; (0/−1) at 1.24 eV. That puts (0/−1) 2.83 eV below HSE06's conduction-band bottom. That study's energy at a charge of 0 isn't plain r²SCAN's, whose self-interaction tends to spread a carrier. The trapped hole's energy is taken from its orbital, as calculated in the same structure without that carrier.", "At a charge of −1, it has 4 O at 1.94 to 2.20 Å, where Zn had 4 O at 1.94 to 2.03 Å. At a charge of +1, it has 4 O at 1.88 to 2.14 Å, where Zn had 4 O at 1.94 to 2.03 Å, and lies 0.4 Å off the site, and 2 O atoms have moved 0.6 to 0.8 Å off their sites, and two O have formed a bond of 1.53 Å.", "At a charge of +1, DD-RSH-CAM leaves a force of 1.6 eV/Å, net of any in the perfect cell, on an atom, so that state might gain up to some tenths of an eV by relaxing. With self-interaction taken out, the study in r²SCAN traps a hole 1.24 eV from the valence-band top, at a charge of 0. Methods can differ by half an eV or more on such a carrier, even on one structure.", "Another form of this crystal is 2 meV per atom lower, so this one may be unstable to a distortion that this supercell can't hold."]}, "run_times": {"this_property": ["Our DFT code, r²SCAN DFPT permittivity and Born charges with their ground state (12 atoms, 48 k-points, further k-points of its own for the field's response): 13 s on 16 vCPUs (AMD EPYC).", "Our DFT code, RPA@r²SCAN dielectric matrix at one q-point with its ground state (12 atoms, 4 k-points, 735 empty bands, 150 eV screening cutoff): 11 s on 16 vCPUs (AMD EPYC).", "Our DFT code, DD-RSH-CAM single point (12 atoms, 48 k-points): 52 s on 16 vCPUs (AMD EPYC).", "Our DFT code, DD-RSH-CAM's screened stand-in single point with band energies (12 atoms, 48 k-points, bands at 1 k-point): 60 s on 16 vCPUs (AMD EPYC).", "Our DFT code, r²SCAN single point (12 atoms, 48 k-points): 9 s on 4 vCPUs (AMD EPYC).", "Our DFT code, HSE06 single point with band energies (12 atoms, 48 k-points, bands at 1 k-point): 50 s on 16 vCPUs (AMD EPYC).", "Our DFT code, r²SCAN single point with band energies (12 atoms, 150 k-points, bands at 4 k-points): 14 s on 4 vCPUs (AMD EPYC).", "Our DFT code, r²SCAN DFPT Γ-point phonons, permittivity and Born charges with their ground state (12 atoms, 48 k-points, further k-points of its own for the field's response): 32 s on 16 vCPUs (AMD EPYC).", "pydefect, finite-size charge corrections, 19 runs: 2 to 4 s each on 4 vCPUs (AMD EPYC), summing to 52 s.", "Its runs, timed or not, include those on the perfect crystal, and the semilocal search for the defect's structures."]}}